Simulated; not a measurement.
{"formula": "Mg2V2O7", "space_group": "P-1", "property": "point defect", "of": {"defect": "Mo on V's site", "site": ["V", "2i", 0.4621, 0.1524, 0.3598]}, "method": {"name": "HSE06 supercell at one k-point, with the atoms relaxed from where r²SCAN left them after a search in PBEsol, and corrected for its size, with r²SCAN's changes of energy in a larger supercell of 176 atoms", "program": "VASP 6.6.1, with our DFT code for the band gap and the permittivities, and pydefect 0.10.1 for the correction", "known_error": "Twenty donors' levels were 0.13 eV from measured ones on average, but the eight deeper than 0.1 eV were 0.3 off and the worst 1.2; those tests had no larger supercell and no relaxation in the hybrid."}, "notes": ["Only the nearest neighbours are listed, so longer bonds may be left out. An element's sites are numbered in the order in which the structure lists them.", "In such a compound of V, HSE06's gap may be too wide as well as too narrow, and the levels' depths err with it.", "The remaining notes are on the crystal's structure and ground state.", "A real form can lie above another if it is made at high pressure or temperature. DFT can also misrank two forms, as r²SCAN puts rutile above anatase, and hcp Co above bcc.", "In our tests on thirteen oxides of pentavalent V, the gap in r²SCAN was from 13% narrower than the measured one to 30% wider, and more often wider."], "values": {"host_band_gap_eV": 4.47, "stable_charges": [1, 0], "further_charges_may_be_stable": true, "transition_levels": [{"charges": "+1/0", "above_valence_band_eV": 2.81, "below_conduction_band_eV": 1.66}], "capture_of_a_carrier": {"charge_before": 0, "captures": "hole", "zero_phonon_line_eV": 2.81, "relaxation_energy_eV": 1.06, "mean_phonon_energy_meV": 83, "huang_rhys_factor": 12.8, "classical_barrier_to_nonradiative_capture_eV": 0.72, "emission_peak_if_radiative_eV": 1.75, "emission_width_at_300_K_eV": 0.73}}, "structure": {"cell": {"a": 4.93, "b": 5.407, "c": 10.593, "alpha": 101.01, "beta": 102.38, "gamma": 98.56}, "sites": [["Mg", "2i", 0.012, 0.2896, 0.084], ["Mg", "2i", 0.0738, 0.2869, 0.5832], ["V", "2i", 0.3575, 0.2905, 0.8634], ["V", "2i", 0.4621, 0.1524, 0.3598], ["O", "2i", 0.1325, 0.4599, 0.7863], ["O", "2i", 0.1925, 0.0784, 0.933], ["O", "2i", 0.2095, 0.0543, 0.4379], ["O", "2i", 0.2642, 0.6147, 0.5402], ["O", "2i", 0.2929, 0.5813, 0.0449], ["O", "2i", 0.317, 0.2636, 0.2345], ["O", "2i", 0.3981, 0.1193, 0.7096]], "relaxed_in": "r²SCAN", "starting_structure": "a measured one from the Crystallography Open Database"}, "ground_state": {"method": "r²SCAN", "program": "our DFT code", "energy_above_hull_meV_per_atom": 9, "magnetic_order": "none"}, "notes_on_the_results": {"notes": ["Charges from +1 to −1 were calculated, in a supercell of 88 atoms whose images lie 10.5 Å apart. There, at one mean-value k-point, away from Γ, VASP relaxed 31 defect structures with PBEsol, and then, with r²SCAN, the best at each charge that the defect held. A relaxation stops, often at its first step in the second functional, once it is predicted to gain under 4 meV more in the first or 8 meV in the second, and that gain is counted. One that runs out of steps may have up to 50 meV left. The size correction (after Kumagai and Oba) uses a static permittivity of 7.6 to 18.7 by axis. Each of two sites of V had its own search through the charges. The numbers here are for the site V2, on which the defect costs least in r²SCAN, to within 0.05 eV, at a charge of 0.", "VASP then relaxed the perfect cell and two of the defect's structures in HSE06, on the same lattice. The perfect cell's atoms moved by up to 0.02 Å, which gained 0.27 eV, and the defect's structures were given the same moves beforehand. The valence-band top is the perfect cell's highest level, moved by r²SCAN's step from its k-point to the true top. The gap of 4.47 eV is HSE06's by our DFT code on r²SCAN's structure, plus the 0.15 eV by which relaxing widened it at the cell's k-point.", "With r²SCAN, VASP also relaxed the states that are stable or nearly so in a larger supercell, of 176 atoms whose images lie 13.2 Å apart, and corrected them likewise. That changed their energies by 0.00 eV at +1 and −0.03 eV at 0. HSE06 wasn't run in that cell, and its energies at those charges are given the same changes.", "As the Fermi level rises through the gap, the defect's charge goes from +1 to 0. (+1/0) lies 2.81 eV above the valence-band top and 1.66 eV below the conduction-band bottom. No negative state was found to be stable in the gap.", "Counting from the valence-band top, the study from r²SCAN's energies, in HSE06's gap of 4.32 eV on r²SCAN's structure, has (+1/0) at 3.14 eV.", "At a charge of +1, it has 4 O at 1.69 to 1.80 Å, where V had 4 O at 1.62 to 1.80 Å. At a charge of 0, with one unpaired electron and 90% of the atoms' spin on one V, it has 4 O at 1.70 to 1.77 Å, where V had 4 O at 1.62 to 1.80 Å.", "The defect's own relaxation in HSE06 gained 0.01 eV at +1 and 0.16 eV at 0.", "At a charge of 0 the defect can capture a hole from the valence-band top, which frees 2.81 eV. The atoms then move, by 2.1 amu^½ Å in mass-weighted distance, and give 1.06 eV to phonons, so the emission peaks at 1.75 eV. Of that relaxation, 0.27 eV is the correction for the cell's size, mostly for the ions' polarisation beyond it. The motion and its forces are only those within the cell. By the forces that set off that motion, the phonons' mean energy is 83 meV, and so the Huang–Rhys factor is 13. That makes the band 0.70 eV wide at half its height in the cold, and 0.73 eV at 300 K. The two states' parabolas cross 0.72 eV up, which is the classical barrier to capture without light. Any error in HSE06's gap passes into these energies. Stiff modes rule the phonons' mean energy, so the Huang–Rhys factor is a lower bound. This isn't the light of a transition within Mo's own d or f shells, which wasn't calculated. In our one test, HSE06 put the emission of C in GaN 0.6 eV too low.", "Where Mo has a partly filled d or f shell, its levels are less sure, since its starting structures and spins come from semilocal functionals, and a hybrid too can misplace such a shell. At a charge of −1 the extra electrons spread widely from each of the search's usual starting structures that settled in PBEsol, whose conduction band lies too low. A DX centre isn't ruled out.", "The levels on the other site are only for information, and are from r²SCAN's energies in the first supercell, counted from HSE06's valence-band top. On V1 it costs 0.22 eV more in mid-gap, and has (+1/0) at 3.28 eV; (0/−1) at 3.82 eV.", "The remaining notes are on the crystal's structure and ground state.", "The crystal lies 9 meV per atom above another structure of this formula, a measured one (COD 9009746) in space group P2_1/c."]}, "run_times": {"this_property": ["Our DFT code, r²SCAN single point (22 atoms, 40 k-points): 23 s on 4 vCPUs (Intel Xeon).", "Our DFT code, HSE06 single point with band energies (22 atoms, 24 k-points, bands at 5 k-points): 97 s on 16 vCPUs (AMD EPYC).", "Our DFT code, r²SCAN single point with band energies (22 atoms, 84 k-points, bands at 4 k-points): 7 s on 16 vCPUs (AMD EPYC).", "Our DFT code, r²SCAN DFPT Γ-point phonons, permittivity and Born charges with their ground state (22 atoms, 40 k-points, further k-points of its own for the field's response): 5 s on one H100 GPU.", "pydefect, finite-size charge corrections, 33 runs: 2 to 3 s each on 4 vCPUs (AMD EPYC), summing to 76 s.", "Its runs, timed or not, include those on the perfect crystal, and the semilocal search for the defect's structures."]}}